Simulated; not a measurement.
{"formula": "In2Sn2S3", "space_group": "C2/c", "property": "electric field gradients and quadrupole couplings", "method": {"name": "r²SCAN+rVV10", "program": "dft", "known_error": "In our tests on 74 crystals, 83 quadrupole couplings of various elements lay typically 10% from the measured ones, and within 25% four times in five, though small ones can be far off."}, "notes": ["The gradients are for atoms at rest. Vzz is the tensor's principal value of largest size. A coupling is the size of eQVzz/h, for the isotope's tabulated quadrupole moment Q (Stone, IAEA, INDC(NDS)-0833, 2021). A site's number counts its element's sites in the structure's order.", "Spin–orbit coupling is left out, which can move the gradients at and beside In and Sn. In our tests it moved some heavy elements' by next to nothing, and Bi's in Bi₂Se₃ by over half."], "caution": "Some of these results are doubtful; see the notes after them.", "values": {"sites": {"In": {"Vzz_1e21_V_per_m2": -10.4, "asymmetry": 0.54, "Vzz_axis": "at 30° to its shortest bond (to S)", "isotope": "115In", "quadrupole_coupling_size_MHz": 194, "highest_NQR_line_MHz": 31.5}, "Sn": {"Vzz_1e21_V_per_m2": 13.3, "asymmetry": 0.9}, "S1": {"Vzz_1e21_V_per_m2": 2.81, "asymmetry": 0.33, "isotope": "33S", "quadrupole_coupling_size_MHz": 4.72, "highest_NQR_line_MHz": 2.4}, "S2": {"Vzz_1e21_V_per_m2": -1.69, "asymmetry": 0.85, "isotope": "33S", "quadrupole_coupling_size_MHz": 2.84, "highest_NQR_line_MHz": 1.58}}}, "structure": {"cell": {"a": 12.351, "b": 8.176, "c": 7.119, "beta": 103.54}, "sites": [["In", "8f", 0.1056, 0.1302, 0.0661], ["Sn", "8f", 0.1298, 0.3629, 0.4774], ["S", "4e", 0, 0.5757, 0.25], ["S", "8f", 0.2611, 0.4162, 0.1793]], "relaxed_in": "r²SCAN+rVV10", "starting_structure": "a calculated one from the Open Quantum Materials Database"}, "ground_state": {"method": "r²SCAN+rVV10", "program": "dft", "energy_above_hull_meV_per_atom": 131, "magnetic_order": "none"}, "notes_on_the_results": {"notes": ["By Löwdin's projections, In's p orbital along the axis of Vzz holds 0.53 electrons, and the two across it 0.40 each on average. These counts move charge from anions to cations, so they compare only between sites with like neighbours, and to about 0.03 electron. In our tests an imbalance of under 0.2 electron followed the gradient poorly.", "At Sn, S1 and S2, a coarser mesh of k-points may change the gradient by up to a quarter, or by 0.04 × 10²¹ V/m² where it is small.", "Where the asymmetry is near 1, Vzz's sign and axis say little.", "The remaining notes are on the crystal's structure and ground state.", "The crystal's relaxation moved far from the starting structure.", "The ground state's bands, in r²SCAN+rVV10, touch or overlap only slightly, and that functional can close a real gap."]}, "run_times": {"this_property": ["r²SCAN+rVV10 single point with electric field gradients, 2 runs (14 atoms): 15 s (288 k-points) and 28 s (540 k-points) on 16 vCPUs (AMD EPYC).", "r²SCAN+rVV10 single point (14 atoms, 288 k-points): 27 s on 16 vCPUs (AMD EPYC).", "Together these used 19 vCPU-minutes."]}}